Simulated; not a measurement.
{"formula": "Y6NiIr5", "space_group": "Cmmm", "property": "orbital make-up of the electronic states", "method": {"name": "r²SCAN, with Löwdin's projections of the states", "program": "our DFT code", "known_error": "In our tests on 61 crystals, our DFT code and VASP agreed within 0.05 eV on a centre and 1 point on a share nine times in ten, but another choice of orbitals often changes a share by 10 to 60% of itself, and typically moves a centre by 0.1 eV, or by 0.3 for an early metal's d and 0.7 for a metal's p."}, "notes": ["Our DFT code projects the states on free atoms' orbitals, made orthogonal by Löwdin's method, and our own script averages over energy, so counts and shares are approximate.", "A shell's centre is the mean energy of the middle 80% of its filled states, over all its element's atoms, and its marks are the means around their 10% and 90% points. Its count includes its share of the bonds, so a formally empty shell has one too.", "Energies are from the Fermi level, and states are counted down to −12 eV, or −17 for Y 4d. A shell may have gaps between its marks, so its centre is a mean and needn't be a level. Weight in a distant band can pull a mark far out, and the centre too.", "Densities of states are of both spins, and are converged to about 5%, except beside narrow peaks and in dips. Those at the Fermi level are averaged over about 0.1 eV, so beside a steep edge they take in its tail.", "The rest of the states lies in shells that aren't named, such as most elements' outer s, or in no orbital, as between the atoms. Most metals' empty p shells aren't projected on, so their neighbours' counts and shares take in part of that weight.", "The d shell of Y is wide enough to take in part of the neighbours' states, so its weight in the filled states and at the Fermi level can be too high.", "These states are calculated without spin–orbit coupling, which would split Ir 5d.", "The remaining notes are on the crystal's structure and ground state.", "The magnetic orders were compared without spin–orbit coupling, which is strong on Ir, and can change which is lowest."], "caution": "The crystal's structure or ground state is in some doubt; see the notes after the results.", "values": {"filled_shells": {"Y 4d": {"electrons_per_atom": 2.1, "centre_eV": -2.79, "lower_mark_eV": -4.4, "upper_mark_eV": -0.9}, "Ni 3d": {"electrons_per_atom": 8.9, "centre_eV": -1.6, "lower_mark_eV": -2.5, "upper_mark_eV": -0.9}, "Ir 5d": {"electrons_per_atom": 8.1, "centre_eV": -2.6, "lower_mark_eV": -3.8, "upper_mark_eV": -1.5}}, "states_at_the_fermi_level_per_eV_per_atom": 0.37, "mean_states_per_eV_per_atom_in_ranges_from_the_fermi_level": {"−1.5 to 0 eV": 0.62, "−0.3 to 0 eV": 0.34, "0 to 0.3 eV": 0.47, "0 to 1.5 eV": 0.57}, "shares_at_the_fermi_level_percent": {"Ir 5d": 39, "Y 4d": 30, "Ni 3d": 11, "the rest": 21}, "states_at_the_fermi_level_per_eV_per_atom_of_its_element": {"Y 4d": 0.22, "Ni 3d": 0.47, "Ir 5d": 0.35}}, "structure": {"cell": {"a": 4.822, "b": 14.479, "c": 6.825}, "sites": [["Y", "4k", 0, 0, 0.2494], ["Y", "8n", 0, 0.3334, 0.2492], ["Ni", "2b", 0.5, 0, 0], ["Ir", "2c", 0.5, 0, 0.5], ["Ir", "4i", 0, 0.1652, 0], ["Ir", "4j", 0, 0.1671, 0.5]], "relaxed_in": "r²SCAN", "starting_structure": "a calculated one from the Alexandria database"}, "ground_state": {"method": "r²SCAN", "program": "our DFT code", "energy_above_hull_meV_per_atom": 30, "magnetic_order": "ferromagnetic", "kind_of_order_is_decided_in_this_method": false}, "notes_on_the_results": {"notes": ["Within 1.5 eV of the Fermi level the density of states, per eV and atom and averaged over about 0.1 eV, is highest (2.20) at the lower end of that range. Within 1.5 eV of the Fermi level it is lowest (0.31) at −0.30 eV.", "The remaining notes are on the crystal's structure and ground state.", "The magnetic order is undecided, since the lowest states are too close to rank with confidence. DFT often gives a metal weak moments that the real one lacks, so this one's may not be real."]}, "run_times": {"this_property": ["Our DFT code, r²SCAN single point with density of states, 2 runs (12 atoms, 1,960-point k-mesh for the density of states, spin-polarised): 3.2 min (320 k-points) and 5.1 min (1,152 k-points) on 16 vCPUs (AMD EPYC)."]}}